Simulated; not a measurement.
{"formula": "Ca2Cu3Ga4Al", "space_group": "P-4m2", "property": "plasma frequency and Fermi velocity", "method": {"name": "r²SCAN", "program": "The DFT code and BoltzTraP2 26.3.1", "known_error": "In our tests on 28 metals, its plasma frequencies missed the measured ones by 13% in the median and were mostly too high, most of all in the magnets Fe and FeSn, at 1.7 and 2.6 times the measured."}, "notes": ["BoltzTraP2 interpolated the bands from 276 irreducible k-points. The sums over the Fermi surface are at 300 K, without spin–orbit coupling. The plasma frequency is Drude's, unscreened. All electrons are taken to have one mean free path λ, which isn't calculated. Correlations that make electrons heavier are left out."], "values": {"plasma_frequency_eV": 5.87, "rms_fermi_velocity_1e5_m_per_s": 7.91, "resistivity_times_mean_free_path_1e-16_ohm_m2": 11.5, "lowest_plasma_frequency_eV": 4.91, "highest_plasma_frequency_eV": 6.3, "resistivity_times_mean_free_path_along_best_axis_1e-16_ohm_m2": 9.81, "resistivity_times_mean_free_path_along_worst_axis_1e-16_ohm_m2": 17.9}, "structure": {"cell": {"a": 4.105, "c": 10.58}, "sites": [["Ca", "2g", 0, 0.5, 0.2553], ["Cu", "1a", 0, 0, 0], ["Cu", "2g", 0, 0.5, 0.6298], ["Ga", "1c", 0.5, 0.5, 0.5], ["Ga", "1d", 0, 0, 0.5], ["Ga", "2g", 0, 0.5, 0.8577], ["Al", "1b", 0.5, 0.5, 0]], "relaxed_in": "r²SCAN", "starting_structure": "a calculated one from the Alexandria database"}, "ground_state": {"method": "r²SCAN", "program": "dft", "energy_above_hull_meV_per_atom": 62, "magnetic_order": "none"}, "notes_on_the_results": {"notes": ["The plasma frequency is 6.30 eV in the ab plane and 4.91 along c, with a root mean square of 5.87. On their own k-mesh, these sums have 0.38 states per eV and atom at the Fermi level.", "The resistivity times λ is 9.81 × 10⁻¹⁶ Ω m² in the ab plane and 17.9 along c, with a harmonic mean of 11.5."]}, "run_times": {"this_property": ["r²SCAN single point with band energies (10 atoms, 256 k-points, bands at 50 k-points): 19 s on 4 vCPUs (AMD EPYC).", "r²SCAN single point with band energies, 4 runs (10 atoms, 256 k-points): from 13 s (bands at 276 k-points) to 28 s (bands at 320 k-points) on 16 vCPUs, summing to 80 s.", "BoltzTraP2, band interpolation and Boltzmann transport, 3 runs (10 atoms, 6 bands): from 8 s (276 irreducible k-points) to 13 s (126 irreducible k-points) on 4 vCPUs (AMD EPYC), summing to 31 s.", "Together these used 25 vCPU-minutes."]}}